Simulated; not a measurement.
{"formula": "C8H20Ga2O2", "space_group": "P-1", "property": "spin–orbit splittings at the band edges", "method": {"name": "r²SCAN with spin–orbit coupling", "program": "dft", "known_error": "In our tests on 11 semiconductors with no atom heavier than tellurium, r²SCAN's split-off energies were typically 5% under the measured ones (in Carrier and Wei, arXiv:cond-mat/0403409), while its gaps are usually too narrow, and its spin splittings have had only one test against measurement (Sakano et al., arXiv:1205.3005)."}, "notes": ["The bands, and so the gap, were made self-consistent with spin–orbit coupling, with no atom moved.", "The crystal has an inversion, which with time reversal keeps every level twofold, so no band's spins are split.", "Coordinates of k are in the reciprocal axes of the conventional cell.", "The remaining notes are on the crystal's structure and ground state.", "In a crystal of molecules, the gap in r²SCAN+rVV10 was typically 35 to 45% narrower than by G₀W₀ in our tests."], "values": {"r²SCAN_gap_without_the_coupling_eV": 5.04, "r²SCAN_gap_with_the_coupling_eV": 5.04, "valence_top_at": "zone-boundary point k = (0.5, 0, 0.5)", "conduction_bottom_at": "Γ", "valence_spin_splitting_meV": 0, "valence_spin_splitting_coefficient_α_eV_Å": 0, "conduction_spin_splitting_meV": 0, "conduction_spin_splitting_coefficient_α_eV_Å": 0}, "structure": {"cell": {"a": 7.284, "b": 7.592, "c": 11.999, "alpha": 87.04, "beta": 81.84, "gamma": 64.19}, "sites": [["Ga", "2i", 0.1572, 0.4922, 0.0736], ["Ga", "2i", 0.306, 0.1667, 0.3946], ["H", "2i", -0.0089, 0.1455, 0.5187], ["H", "2i", 0.0205, 0.8999, 0.7087], ["H", "2i", 0.0243, 0.348, 0.5613], ["H", "2i", 0.0893, 0.1704, 0.8437], ["H", "2i", 0.0962, 0.1133, 0.0835], ["H", "2i", 0.0937, 0.6993, 0.2487], ["H", "2i", 0.1656, 0.8072, 0.1272], ["H", "2i", 0.1751, 0.7958, 0.8918], ["H", "2i", 0.1733, 0.5844, 0.5988], ["H", "2i", 0.1891, 0.1095, 0.5987], ["H", "2i", 0.2028, 0.4459, 0.7317], ["H", "2i", 0.3304, 0.8681, 0.2854], ["H", "2i", 0.3552, 0.4851, 0.4068], ["H", "2i", 0.4184, 0.1758, -0.0266], ["H", "2i", 0.467, 0.1743, 0.1145], ["H", "2i", 0.4165, 0.7253, 0.5756], ["H", "2i", 0.4867, 0.2055, 0.6206], ["H", "2i", 0.559, 0.8985, 0.2496], ["H", "2i", 0.5108, 0.3416, 0.2885], ["H", "2i", 0.4595, 0.6846, -0.0113], ["C", "2i", 0.0406, 0.7652, 0.7529], ["C", "2i", 0.0457, 0.7662, 0.8775], ["C", "2i", 0.0725, 0.7313, 0.1606], ["C", "2i", 0.1061, 0.1965, 0.531], ["C", "2i", 0.1294, 0.5829, 0.6888], ["C", "2i", 0.4224, 0.2653, 0.0406], ["C", "2i", 0.44, 0.9073, 0.3188], ["C", "2i", 0.452, 0.335, 0.377], ["O", "2i", 0.0672, 0.5851, 0.9233], ["O", "2i", 0.0934, 0.3185, 0.2766]], "relaxed_in": "r²SCAN+rVV10", "starting_structure": "a measured one from the Crystallography Open Database"}, "ground_state": {"method": "r²SCAN+rVV10", "program": "dft", "energy_above_hull_meV_per_atom": 200, "magnetic_order": "none"}, "notes_on_the_results": {"notes": ["Without the coupling, neither edge is a threefold level that lies clear of the other bands, so no split-off energy is given.", "The remaining notes are on the crystal's structure and ground state.", "Its volume ends 7% smaller than in the measured structure from which it began. The calculation leaves out thermal and zero-point expansion."]}, "run_times": {"this_property": ["r²SCAN single point, 2 runs (64 atoms): 8 s (18 k-points) and 27 s (75 k-points) on 16 vCPUs.", "r²SCAN single point with band energies, 2 runs (64 atoms, 18 k-points): 15 s (bands at 29 k-points) and 18 s (bands at 89 k-points) on 16 vCPUs (AMD EPYC).", "r²SCAN+SOC single point with band energies (64 atoms, 18 k-points, with a search for the band edges over many further k-points): 18 s on 16 vCPUs (AMD EPYC).", "Together these used 23 vCPU-minutes."]}}